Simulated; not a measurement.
{"formula": "C3H5NO3", "space_group": "P2_1/c", "property": "orbital make-up of the electronic states", "method": {"name": "r²SCAN+rVV10, with Löwdin's projections of the states", "program": "our DFT code", "known_error": "In our tests on 61 crystals, our DFT code and VASP agreed within 0.05 eV on a centre and 1 point on a share nine times in ten, but another choice of orbitals often changes a share by 10 to 60% of itself, and typically moves a centre by 0.1 eV, or by 0.3 for an early metal's d and 0.7 for a metal's p."}, "notes": ["Our DFT code projects the states on free atoms' orbitals, made orthogonal by Löwdin's method, and our own script averages over energy, so counts and shares are approximate.", "A shell's centre is the mean energy of the middle 80% of its filled states, over all its element's atoms, and its marks are the means around their 10% and 90% points. Its count includes its share of the bonds, so a formally empty shell has one too.", "What a shell has below the lowest energy that is counted, as in the 2s bands of N, O and F, is left out, so its count can be short.", "Energies are from the valence-band top, and states are counted down to −12 eV. A shell may have gaps between its marks, so its centre is a mean and needn't be a level. Weight in a distant band can pull a mark far out, and the centre too.", "The shares of the highest filled and the lowest empty state are means over any states that are degenerate with them. Those within 0.3 eV can differ, since a flatter band nearby can outweigh that state.", "The rest of the states lies in shells that aren't named, such as most elements' outer s, or in no orbital, as between the atoms.", "The remaining notes are on the crystal's structure and ground state.", "In a crystal of molecules, the gap in r²SCAN+rVV10 was typically 35 to 45% narrower than by G₀W₀ in our tests."], "structure": {"cell": {"a": 7.383, "b": 9.012, "c": 6.835, "beta": 116.94}, "sites": [["C", "4e", 0.0566, 0.1336, 0.1822], ["C", "4e", 0.161, 0.6644, 0.3728], ["C", "4e", 0.4128, 0.5831, 0.2647], ["H", "4e", 0.1546, 0.0322, 0.6957], ["H", "4e", 0.1753, 0.7215, 0.8284], ["H", "4e", 0.25, 0.6563, 0.5515], ["H", "4e", 0.2816, 0.213, 0.1401], ["H", "4e", 0.4582, 0.4984, 0.1804], ["O", "4e", 0.1352, 0.2406, 0.1138], ["O", "4e", 0.1468, 0.0211, 0.2739], ["O", "4e", 0.4804, 0.1939, 0.1463], ["N", "4e", 0.2358, 0.561, 0.2651]], "relaxed_in": "r²SCAN+rVV10", "starting_structure": "a measured one from the Crystallography Open Database"}, "values": {"filled_shells": {"C 2p": {"electrons_per_atom": 2.2, "centre_eV": -5.33, "lower_mark_eV": -8.4, "upper_mark_eV": -2.4}, "H 1s": {"electrons_per_atom": 0.6, "centre_eV": -5.86, "lower_mark_eV": -9.5, "upper_mark_eV": -1.4}, "O 2p": {"electrons_per_atom": 4.7, "centre_eV": -3.14, "lower_mark_eV": -7.4, "upper_mark_eV": -0.4}, "N 2p": {"electrons_per_atom": 3.7, "centre_eV": -4.96, "lower_mark_eV": -9.5, "upper_mark_eV": -0.3}}, "shares_within_0.3_eV_of_the_valence_band_top_percent": {"O 2p": 54, "N 2p": 31, "C 2p": 7, "H 1s": 6, "the rest": 2}, "shares_within_0.3_eV_of_the_conduction_band_bottom_percent": {"C 2p": 51, "O 2p": 22, "N 2p": 13, "H 1s": 8, "the rest": 6}, "shares_of_the_highest_filled_state_percent": {"O 2p": 46, "N 2p": 39, "C 2p": 8, "H 1s": 6, "the rest": 1}, "shares_of_the_lowest_empty_state_percent": {"C 2p": 50, "O 2p": 20, "N 2p": 14, "H 1s": 10, "the rest": 6}}, "ground_state": {"method": "r²SCAN+rVV10", "program": "our DFT code", "energy_above_hull_meV_per_atom": 153, "magnetic_order": "none"}, "notes_on_the_results": {"notes": ["The remaining notes are on the crystal's structure and ground state.", "Its volume ends 7% smaller than in the measured structure from which it began. The calculation leaves out thermal and zero-point expansion."]}, "run_times": {"this_property": ["Our DFT code, r²SCAN+rVV10 single point with density of states (48 atoms, 48 k-points, 486-point k-mesh for the density of states): 94 s on 16 vCPUs (Intel Xeon)."]}}